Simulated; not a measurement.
{"formula": "NaTl3Cu4Te2O12", "space_group": "C2/m", "property": "electronic permittivity and Born charges", "method": {"name": "HSE06 perturbation theory, with the ions held, on the structure from r²SCAN, in its magnetic order", "program": "dft", "known_error": "In our tests of HSE06 on 15 magnetic insulators, beside four in which it gave no value or didn't finish, the electronic permittivity was typically 6% from the measured one, and no crystal's mean error was much over 10%, except in two compounds of Eu, whose values were 20 and 51% too high."}, "notes": ["The indices and the reflectance, at normal incidence, hold well below the gap and above the vibrations, and the polarisability is by Clausius and Mossotti's relation. A single permittivity is a mean over directions, and the single index and the reflectance follow from the mean electronic permittivity. The principal indices are listed lowest first, and the birefringence is their spread.", "Tensors have x along a and y in the plane of a and b, and a Born tensor is that of the atom at its site's listed position, with a row for each direction of the field. An element's sites are numbered in the structure's order.", "The structure's stability wasn't tested in HSE06.", "The values leave out spin–orbit coupling.", "The remaining notes are on the crystal's structure and ground state.", "r²SCAN binds monovalent Cu in oxides too weakly against divalent Cu and the metal, by about 0.1 eV for each Cu atom in our test against measurement. So it makes Cu₂O unstable against CuO and Cu, though the real one is stable.", "r²SCAN can choose the wrong magnetic order, or give one to a crystal that really has none."], "caution": "Some of these results are doubtful; see the notes after them.", "structure": {"cell": {"a": 13.003, "b": 9.377, "c": 5.236, "beta": 104.82}, "sites": [["Na", "2a", 0, 0, 0], ["Tl", "2b", 0, 0.5, 0], ["Tl", "4h", 0, 0.2501, 0.5], ["Cu", "8j", 0.2368, 0.1639, 0.2594], ["Te", "4i", 0.2128, 0, 0.764], ["O", "4i", 0.1116, 0, 0.4352], ["O", "4i", 0.3046, 0, 0.1333], ["O", "8j", 0.1415, 0.1505, 0.9062], ["O", "8j", 0.1981, 0.3567, 0.352]], "relaxed_in": "r²SCAN", "starting_structure": "a calculated one from the Materials Project"}, "values": {"electronic_permittivity": 4.54, "refractive_index": 2.13, "principal_refractive_indices": [2.028, 2.153, 2.209], "birefringence": 0.18, "reflectance_below_the_gap": 0.131, "electronic_polarisability_Å3_per_formula_unit": 39.9, "electronic_permittivity_tensor": [[4.12, 0, 0.04], [0, 4.64, 0], [0.04, 0, 4.88]], "born_charges_e": [{"site": "Na", "mean": 1.22, "tensor": [[1.36, 0, 0.01], [0, 0.99, 0], [0.01, 0, 1.32]]}, {"site": "Tl1", "mean": 1.93, "tensor": [[2.83, 0, 0.21], [0, 1.25, 0], [0.21, 0, 1.72]]}, {"site": "Tl2", "mean": 1.93, "tensor": [[2.32, 0, 0.79], [0, 1.9, 0], [0.8, 0, 1.56]]}, {"site": "Cu", "mean": 2.04, "tensor": [[1.3, 0.02, -0.21], [-0.06, 2.23, 0.25], [-0.19, 0.48, 2.6]]}, {"site": "Te", "mean": 4.9, "tensor": [[4.32, 0, -0.15], [0, 5.55, 0], [-0.5, 0, 4.84]]}, {"site": "O1", "mean": -2.19, "tensor": [[-2.17, 0, -0.36], [0, -2.4, 0], [0.07, 0, -1.98]]}, {"site": "O2", "mean": -2.03, "tensor": [[-2.02, 0, 0.15], [0, -1.92, 0], [0.26, 0, -2.16]]}, {"site": "O3", "mean": -2.02, "tensor": [[-1.74, 0.35, -0.28], [0.34, -1.93, -0.05], [-0.43, 0.02, -2.4]]}, {"site": "O4", "mean": -2.12, "tensor": [[-1.83, -0.46, 0.22], [-0.35, -2.43, 0.29], [0.24, 0.28, -2.1]]}]}, "ground_state": {"method": "r²SCAN", "program": "dft", "energy_above_hull_meV_per_atom": 10, "magnetic_order": "antiferromagnetic"}, "notes_on_the_results": {"notes": ["Where the gap without exact exchange is narrow or closed, as it is here, HSE06's electronic permittivity can be far off.", "The remaining notes are on the crystal's structure and ground state.", "Without a U, the gap in r²SCAN of a compound with moments on an open d shell can be several times too narrow."]}, "run_times": {"this_property": ["HSE06 single point (44 atoms, 16 k-points, spin-polarised): 3.6 min on 16 vCPUs (Intel Xeon).", "HSE06 DFPT permittivity and Born charges with their ground state (44 atoms, 16 k-points, further k-points of its own for the field's response, spin-polarised): 49 min on 32 vCPUs (Intel Xeon).", "Together these used 27 vCPU-hours."]}}